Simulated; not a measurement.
{"formula": "CdIn2S4", "space_group": "Fd-3m", "property": "relaxed structure and ground state", "method": {"name": "MS2", "program": "VASP 6.6.1", "in_general": "The crystal is relaxed with density functional theory in VASP, a plane-wave PAW code, using MS2, a meta-GGA functional, with spin. DFT starts from a learned potential's guess (PET-MAD or PET-OMat) where that lies near the starting structure, and from the starting structure too where the guess goes far. A few collinear magnetic orders are tried wherever a moment survives, and the relaxation keeps the starting symmetry unless such an order lowers it. All this is at 0 K, for perfectly ordered crystals, without zero-point energy, spin–orbit coupling, a Hubbard U or long-range dispersion forces. VASP gives the energies, forces and stresses, and our own optimiser moves the atoms and the cell, with the stress corrected for the finite cutoff. In our tests, runs on one structure settled in states up to 0.17 eV per atom apart, and volumes were up to 8% too small.", "caveats": ["It is calculated as a normal spinel, with all the Cd on the tetrahedral sites. Real samples can be partly inverted."]}, "structure": {"origin_choice": 2, "cell": {"a": 10.899}, "sites": [["Cd", "8a", 0.125, 0.125, 0.125], ["In", "16d", 0.5, 0.5, 0.5], ["S", "32e", 0.2596, 0.2596, 0.2596]], "relaxed_in": "MS2", "starting_structure": "a measured one from the Crystallography Open Database", "before_relaxation": {"space_group": "Fd-3m", "origin_choice": 2, "cell": {"a": 10.797}, "sites": [["Cd", "8a", 0.125, 0.125, 0.125], ["In", "16d", 0.5, 0.5, 0.5], ["S", "32e", 0.261, 0.261, 0.261]]}}, "values": {"volume_Å3_per_atom": 23.12, "density_g_per_cm3": 4.83, "formation_energy_eV_per_atom": -0.684, "band_gap_eV": 1.72, "least_direct_gap_eV": 1.84, "magnetic_order": "none"}, "measured": ["Measured at an unlisted temperature: a = 10.797 Å (Hahn and Klingler, Zeitschrift für anorganische und allgemeine Chemie, 1950; COD 9012323). The relaxed volume is 2.9% larger. In the measured cell, the relaxed fractional coordinates put every atom within 0.03 Å of its measured place."], "notes_on_the_results": {"notes": ["Relaxed CdIn₂S₄: space group Fd-3m, 14 atoms in the primitive cell, 23.12 Å³ per atom, 4.83 g/cm³", "Neighbours: Cd has 4 S at 2.54 Å [CdS₄ tetrahedron]. In has 6 S at 2.62 Å [InS₆ octahedron, angles 85 to 95°]. S has 1 Cd at 2.54 Å and 3 In at 2.62 Å. The shortest In–In distance is 3.85 Å.", "Formation energy: −0.684 eV per atom, from hcp Cd (space group P6_3/mmc), tetragonal In (space group I4/mmm) and orthorhombic S₈ (space group Fddd).", "Magnetism: no moments survive from a start with parallel spins.", "Band gap (MS2): 1.72 eV, indirect, from a point near k = (0.6, 0.6, 0) to Γ. The least direct gap is 1.84 eV, at Γ. Here k is in the reciprocal axes of the conventional cell."]}, "run_times": {"this_calculation": ["VASP, MS2 single point, 2 runs (14 atoms): 3.7 min (16 k-points, spin-polarised, light settings) and 5.0 min (4×4×4 k-mesh) on 4 vCPUs (AMD EPYC).", "The learned potential PET-OMat, finite-difference Hessian to precondition DFT's relaxation (14 atoms): 10 s on 4 vCPUs (AMD EPYC).", "VASP, MS2 relaxation (14 atoms, 16 k-points, 3 steps): 3.0 min on 16 vCPUs (AMD EPYC).", "VASP, MS2 single point with band energies (14 atoms, 3×3×3 k-mesh, bands at 30 k-points): 9.8 min on 4 vCPUs (AMD EPYC).", "Together these used 2.0 vCPU-hours."]}}